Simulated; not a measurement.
{"formula": "RhTi6N4", "space_group": "Cmcm", "property": "optical response and colour of a metal", "method": {"name": "r²SCAN", "program": "dft", "known_error": "In our tests on 21 metals, its reflectance near 633 nm missed the measured one by 4 percentage points in the median, but by 19 to 28 in copper, TiN and AuAl₂, and in an earlier test by 38 in VN."}, "notes": ["The spectrum is that of independent particles, without local fields or spin–orbit coupling. The free electrons' damping isn't calculated, but taken as 0.1 eV. The transitions between bands are smeared by 0.1 eV, and their lifetimes, which would smooth peaks and dips, are left out.", "A reflectance is a flat surface's at normal incidence, and the colour is that of its mirror reflection in daylight. They and ε are means over polarisations. The film is free-standing and has that mean ε, and the sunlight is AM1.5G. The sphere is far smaller than the wavelength, and a value for a range is a mean over photon energy.", "The lowest plasmon is taken as the first energy at which ε₁ rises through zero with an ε₂ under 2, or under 5 if that zero is sharp. The strongest peak of energy loss can lie far higher. Over 8 eV ε₁ often grazes zero, so the plasmon can be many eV wide, and another zero could have counted. Its energy hasn't been tested against measurement."], "structure": {"cell": {"a": 3.01, "b": 10.268, "c": 16.006}, "sites": [["Rh", "4c", 0, 0.1656, 0.25], ["Ti", "4a", 0, 0, 0], ["Ti", "4c", 0, 0.8566, 0.25], ["Ti", "8f", 0, 0.2778, 0.0784], ["Ti", "8f", 0, 0.4618, 0.6488], ["N", "8f", 0, 0.0929, 0.62], ["N", "8f", 0, 0.3626, 0.5392]], "relaxed_in": "r²SCAN", "starting_structure": "a calculated one from the Alexandria database"}, "values": {"unscreened_plasma_energy_of_free_electrons_eV": 3.16, "least_unscreened_plasma_energy_over_polarisations_eV": 2.54, "polarisation_of_plasmon_and_onset": "along a", "lowest_plasmon_eV": 11.88, "interband_onset_eV": null, "reflectance_percent": {"450 nm": 48, "550 nm": 53, "633 nm": 58, "650 nm": 60}, "permittivity_at_633_nm": {"ε1": -4.8, "ε2": 17}, "interband_ε2": {"0.5 eV": 88, "0.75 eV": 43, "1 eV": 40, "1.25 eV": 38, "1.5 eV": 29, "2 eV": 17, "3 eV": 11, "5 eV": 8.2}, "plasmonic_quality_−ε1/ε2_at_633_nm": 0.28, "colour_CIELAB": {"L*": 78, "a*": 1, "b*": 6, "C*": 6}, "sunlight_absorbed_by_an_opaque_piece_percent": 40, "daylight_through_a_10_nm_film_percent": 28, "width_of_hyperbolic_range_eV": 0.0, "absorption_of_a_small_sphere_in_water_um2_per_um3": {"400 to 700 nm": 19, "700 to 1350 nm": 4.5}, "mean_interband_ε2_from_800_to_2500_nm": 43}, "ground_state": {"method": "r²SCAN", "program": "dft", "energy_above_hull_meV_per_atom": 28, "magnetic_order": "none"}, "notes_on_the_results": {"notes": ["The free electrons' plasma energy is 3.16 eV (3.7 along a, 3.1 along b and 2.5 along c). The plasmon is given for light polarised along a, where the crystal conducts best. That polarisation's ε₁ first rises through zero at 2.78 eV, but with an ε₂ of 10 that is too damped to count as a plasmon. The lowest zero that is sharp, or has little loss, is the plasmon at 11.88 eV.", "For light polarised along a, the ε₂ of the transitions between bands is already over 1 at 0.3 eV, the lowest energy that is looked at, so no onset is given. A clear window, in which it stays under 1 just above the plasmon, is looked for only where the plasmon lies under 5 eV.", "At 633 nm, depending on the polarisation, it reflects 63% along a, 54% along b and 57% along c, a contrast of 9 points.", "The absorption of a small sphere of it in water has no strong, clear peak between 0.5 and 5 eV, but rises to 50 μm² per μm³ by 5 eV. The sphere's plasmon needs ε₁ near −3.5 and a small ε₂.", "From 2.78 eV to 3.85 eV, ε₁ is negative for one polarisation and positive for another, and that is the widest of several such stretches. But to count as hyperbolic it has to be larger in size than ε₂ in both, and no such range is 0.05 eV wide. Within that stretch it comes nearest at 3.64 eV, where ε is −1.1 + 9.6i along a, 1.5 + 9.1i along b and −0.06 + 7.9i along c."]}, "run_times": {"this_property": ["r²SCAN single point with independent-particle optics (22 atoms, 300 k-points, 261 bands, k·p interpolation between the k-points): 2.3 min on 16 vCPUs (Intel Xeon)."]}}